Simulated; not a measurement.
{"formula": "Al2GeO4F2", "space_group": "Pnma", "property": "surface energy and band edges", "of": {"face": "(1 0 0)", "termination": "2 O, with O at 0.23 Å beneath it as cut"}, "method": {"name": "r²SCAN on a slab, with HSE06 for the band edges that are marked so", "program": "dft", "known_error": "In our tests on ten faces, ionisation energies were on average 0.4 eV off in HSE06 and 0.8 in r²SCAN, and up to 1.1 and 1.7 too low (MgO), and seven faces' affinities 0.3 and 0.4 eV off on average, and up to 0.9 and 1.2; the surface energy is untested."}, "notes": ["The band edges are the crystal's own, and leave out the face's states in the gap.", "The cut parts a slightly buckled plane of atoms, and a face that ends in the whole plane can have very different values.", "The cut breaks 9.9 Al–O (1.90 Å) and 4.9 Ge–O (1.75 Å) bonds per nm², for the two new faces together.", "The slab is bare and stoichiometric. A learned potential (PET-OMat) chose its cut and starting positions, from which r²SCAN relaxed it, with its middle held. A reconstruction may have been missed.", "The remaining notes are on the crystal's structure and ground state.", "The gap in r²SCAN is typically 20 to 30% too narrow, by our tests."], "caution": "Some of these results are doubtful; see the notes after them.", "structure": {"cell": {"a": 8.988, "b": 8.529, "c": 4.758}, "sites": [["Al", "8d", 0.131, 0.082, 0.093], ["Ge", "4c", 0.4399, 0.25, 0.9003], ["O", "4c", 0.0345, 0.25, 0.2786], ["O", "4c", 0.2462, 0.25, 0.9563], ["O", "8d", 0.0088, 0.5838, 0.2063], ["F", "8d", 0.249, 0.5534, 0.8959]], "relaxed_in": "r²SCAN", "starting_structure": "a measured one from the Crystallography Open Database", "slab": {"atoms": 108, "thickness_A": 27.0, "surface_cell": {"a": 4.76, "b": 8.53, "gamma": 90.0}}}, "values": {"surface_energy_J_per_m2": 1.84, "ionisation_energy_eV": 9.62, "electron_affinity_eV": 4.39, "ionisation_energy_hse06_eV": 10.55, "electron_affinity_hse06_eV": 4.08, "gap_at_face_eV": 3.34, "filled_surface_states_above_valence_top_eV": 1.53, "empty_surface_states_below_conduction_bottom_eV": 0.36, "tensile_surface_stress_averaged_over_directions_N_per_m": 0.1, "outer_atoms_move_out_from_slab_middle_A": {"O": 0.0}}, "ground_state": {"method": "r²SCAN", "program": "dft", "energy_above_hull_meV_per_atom": 0, "magnetic_order": "none"}, "notes_on_the_results": {"notes": ["The face's states suggest that broken Ge–O bonds are left dangling, and a face that rebonds can have a far lower energy and other band edges.", "Another cut of this face gives 1.8 J/m²."]}, "run_times": {"this_property": ["The learned potential PET-OMat, first guess at the structure, which DFT may not use (36 atoms): 8 s on 4 vCPUs (Intel Xeon).", "The learned potential PET-OMat, screening and relaxations of candidate slabs, 4 runs: from 2.0 min (at most 128 atoms, 1 face) to 13 min (at most 200 atoms, 6 faces) on 16 vCPUs (Intel Xeon), summing to 28 min.", "r²SCAN relaxation in a fixed cell, 8 runs (8 k-points, cell with vacuum): from 23 s (72 atoms, 5 steps) to 49 s (108 atoms, 5 steps) on 16 vCPUs (AMD EPYC), summing to 4.5 min.", "r²SCAN single point, 12 runs (cell with vacuum): from 10 s (72 atoms, 3 k-points) to 47 s (108 atoms, 15 k-points) on 16 vCPUs (AMD EPYC), summing to 4.3 min.", "r²SCAN single point, 3 runs (36 atoms): from 14 s (45 k-points) to 21 s (40 k-points) on 4 vCPUs (AMD EPYC), summing to 53 s.", "r²SCAN single point with band energies, 4 runs (108 atoms, bands at 22 k-points, cell with vacuum): from 58 s to 1.7 min (both of those: 15 k-points) on 16 vCPUs (AMD EPYC), summing to 5.0 min.", "r²SCAN single point with band energies, 2 runs (36 atoms, bands at 1 k-point): 15 s (16 k-points) and 19 s (45 k-points) on 4 vCPUs (AMD EPYC).", "HSE06 single point (36 atoms, 16 k-points): 24 s on 16 vCPUs (AMD EPYC).", "HSE06 single point, 4 runs (72 atoms, cell with vacuum): from 60 s to 91 s (both of those: 6 k-points) on 16 vCPUs (AMD EPYC), summing to 4.7 min.", "Together these used 13 vCPU-hours.", "These runs were for 4 cuts of its faces together."]}}